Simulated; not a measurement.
{"formula": "Ag2WO4", "space_group": "Pnnm", "property": "a first look at the phonon spectrum and its stability", "method": {"name": "harmonic phonons in a learned potential, starting from the crystal as relaxed in r²SCAN", "program": "the learned potential PET-OMat", "settings": {"potential": "PET-OMat"}, "run_in": "PET-OMat", "by_quantity": ["highest phonon at Γ without LO–TO splitting: PET-OMat, harmonic, on a structure that the potential relaxed and DFT didn't"], "in_general": "The potential, and not DFT, relaxes the crystal. Force constants come from moving each atom in a supercell. A potential has no electric fields or spins, so the LO–TO splitting is missing. In PET-MAD, 14 of 217 non-magnetic crystals known at room temperature have imaginary modes, and nine in ten of the stable ones' entropies lie within 8% of measured ones (CRC Handbook; Robie and Hemingway, 1995). The potential gives the forces, and no DFT is run. Our own scripts relax the crystal, and find the force constants and frequencies at the calculated wavevectors. phonopy interpolates, and the scripts sum over its modes."}, "notes": ["Dispersion: the lowest and highest modes' frequencies in cm⁻¹ along three lines from Γ, in the reciprocal axes of the conventional cell, up to the wave that doubles the primitive cell. A point with * is interpolated."], "caution": "Some of these results are doubtful; see the notes after them.", "structure": {"cell": {"a": 6.169, "b": 10.136, "c": 12.125}, "sites": [["Ag", "2a", 0, 0, 0], ["Ag", "2c", 0, 0.5, 0], ["Ag", "4e", 0, 0, 0.2818], ["Ag", "8h", 0.0117, 0.2456, 0.1491], ["W", "4f", 0, 0.5, 0.3558], ["W", "4g", 0.4858, 0.7262, 0], ["O", "4g", 0.2961, 0.3896, 0], ["O", "4g", 0.3391, 0.916, 0], ["O", "8h", 0.1655, 0.6535, 0.3896], ["O", "8h", 0.1823, 0.1748, 0.3867], ["O", "8h", 0.1857, 0.4228, 0.2637]], "relaxed_in": "r²SCAN", "starting_structure": "a calculated one from the Materials Project"}, "values": {"has_no_imaginary_phonon_by_a_learned_potential": null, "lowest_optical_phonon_at_Γ_(negative_if_imaginary)_by_a_learned_potential_in_cm⁻¹": 20, "highest_phonon_at_Γ_without_the_LO_shift_by_a_learned_potential_in_cm⁻¹": 835, "lowest_phonon_among_the_waves_that_double_the_cell_(negative_if_imaginary)_by_a_learned_potential_in_cm⁻¹": 17, "most_imaginary_phonon_(negative_or_0_if_there_is_none)_by_a_learned_potential_in_cm⁻¹": null, "top_of_the_phonon_spectrum_by_a_learned_potential_in_cm⁻¹": 841, "mean_phonon_frequency_by_a_learned_potential_in_cm⁻¹": null, "ratio_of_the_lowest_phonon_gap's_upper_edge_to_its_lower_(1_if_there_is_no_gap)_by_a_learned_potential": null, "zero-point_energy_by_a_learned_potential_in_meV_per_atom": null, "vibrational_entropy_at_298_K_by_a_learned_potential_in_J/(K·mol_of_atoms)": null, "harmonic_heat_capacity_at_298_K_by_a_learned_potential_in_J/(K·mol_of_atoms)": null}, "notes_on_the_results": {"notes": ["Harmonic phonons in the learned potential PET-OMat, which learned PBE, from moving each atom in a supercell at least 12 Å across. The potential itself relaxed the crystal, to 14.34 Å³ per atom, and every value here is for that structure, which DFT didn't relax. The potential has no electric fields, so a polar insulator's LO–TO splitting is missing, and the top of its spectrum may be too low. PET-OMat learned the oxides and fluorides of W with a Hubbard U.", "Stability: not settled. Although no mode is imaginary at the wavevectors that were calculated, the interpolation makes 0.5% of the modes between them imaginary, down to 25i cm⁻¹.", "At Γ the optical modes are at 20, 23, 25, 30, 32, 35, 36, 37, 38, 40, 40, 41, 45, 46, 46, 46, 48, 48, 49, 50, 50, 53, 53, 54, 54, 57, 59, 59, 63 (×2), 63, 65, 66, 69, 69, 70, 70, 71, 73, 73, 76, 76, 77, 94, 98, 98, 100, 111, 112, 113, 113, 114, 114, 118, 122, 122, 123, 136, 143, 154, 155, 159, 159, 160, 160, 164, 166, 171, 175, 176, 178, 179, 183, 184, 185, 196, 198, 205, 206, 207, 210, 210, 212, 222, 225, 238, 242, 243, 256, 257, 258, 270, 273, 278, 283, 286, 297, 309, 310, 319, 321, 321, 327, 329, 333, 336, 336, 343, 346, 349, 354, 355, 358, 362, 370, 373, 381, 383, 385, 394, 394, 397, 398, 423, 427, 431, 436, 463, 465, 466, 466, 488, 490, 525, 526, 531, 543, 578, 580, 610, 617, 631, 633, 642, 660, 699, 703, 706, 734, 736, 740, 742, 747, 762, 769, 771, 774, 813, 813, 818, 823, 828, 828, 832 and 835 cm⁻¹. The whole spectrum's top is 841 cm⁻¹.", "On the zone's boundary, where a wave doubles the cell, the lowest mode at each point is 17 cm⁻¹ at q = (0, 0, 1/2), 18 cm⁻¹ at q = (0, 1/2, 0), 19 cm⁻¹ at q = (0, 1/2, 1/2), 20 cm⁻¹ at q = (1/2, 0, 1/2), 21 cm⁻¹ at q = (1/2, 0, 0), 21 cm⁻¹ at q = (1/2, 1/2, 0) and 22 cm⁻¹ at q = (1/2, 1/2, 1/2). The softest has 46% of its kinetic energy on Ag, 39% on W and 15% on O, and moves the atoms mostly along a. O moves furthest. Here q is in the reciprocal axes of the conventional cell.", "The following don't count as values, since they need every mode to be real, which is in doubt. With every imaginary mode, which is 0.5% of all, taken as a real one of the same size, the sums over the zone give a mean frequency of 289 cm⁻¹, a zero-point energy of 53.8 meV per atom, and at 298 K an entropy of 30.2 and a heat capacity of 20.3 J/(K·mol of atoms). The lowest gap in the spectrum runs from 440 to 462 cm⁻¹.", "Along (ζ, 0, 0), ζ = 0: 0 (×3), 20, 23, 25, 30, 32, 35, 36, 37, 38, 40, 40, 41, 45, 46, …, 823, 828, 828, 832, 835; ζ = 1/4*: 14i, 14i, 8, 14, 22, 31, 32, 33, 36, 38, 39 (×2), 42, 44, 44, 46, …, 823, 825, 827, 838, 840; ζ = 1/2: 21 (×2), 21 (×2), 34 (×2), 38 (×2), 39 (×4), 41 (×2), 46 (×2), 47 (×2), 50 (×2), 50 (×2), 57 (×2), 58 (×2), 61 (×2), 62 (×2), 63 (×2), …, 807 (×2), 820 (×2), 820 (×2), 823 (×2), 839 (×2).", "Along (0, ζ, 0), ζ = 0: as above; ζ = 1/4*: 11, 13, 17, 23, 23, 26, 29, 33, 34, 34, 36, 37, 38, 40, 42, …, 823, 824, 828, 835, 835; ζ = 1/2: 18 (×2), 21 (×2), 25 (×2), 30 (×2), 33 (×2), 37 (×2), 40 (×2), 44 (×2), 46 (×2), 46 (×2), 49 (×2), 51 (×2), 54 (×2), 55 (×2), 61 (×2), …, 772 (×2), 815 (×2), 818 (×2), 826 (×2), 835 (×2).", "Along (0, 0, ζ), ζ = 0: as above; ζ = 1/4*: 9, 11, 16, 22, 23, 23, 26, 32, 34, 36, 37, 38, 40, 41, 42, …, 823, 828, 828, 831, 834; ζ = 1/2: 17 (×2), 20 (×2), 27 (×2), 29 (×2), 30 (×2), 39 (×2), 40 (×2), 42 (×2), 45 (×2), 47 (×2), 50 (×2), 51 (×2), 52 (×2), 54 (×2), 59 (×2), …, 771 (×2), 814 (×2), 820 (×2), 828 (×2), 832 (×2)."], "on_the_method": {"caveats": ["Stability: not settled.", "The following don't count as values, since they need every mode to be real, which is in doubt. With every imaginary mode, which is 0.5% of all, taken as a real one of the same size, the sums over the zone give a mean frequency of 289 cm⁻¹, a zero-point energy of 53.8 meV per atom, and at 298 K an entropy of 30.2 and a heat capacity of 20.3 J/(K·mol of atoms)."]}}, "run_times": {"this_calculation": ["The learned potential PET-OMat, relaxation, and finite-displacement phonons in a supercell (448 atoms, 336 displacements): 2.6 min on 16 vCPUs (AMD EPYC).", "phonopy, phonon spectrum and thermal properties from given force constants (56 atoms): 4 s on 4 vCPUs (Intel Xeon).", "phonopy, phonon dispersion from given force constants (56 atoms): 2 s on 4 vCPUs (Intel Xeon).", "Together these used 42 vCPU-minutes."]}}